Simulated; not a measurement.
{"formula": "AgNi(SO4)F", "space_group": "P-1", "property": "effective masses", "method": {"name": "r²SCAN+U without spin–orbit coupling or phonons, as the bare bands' conductivity masses, averaged over each edge's carriers at 300 K", "program": "The DFT code and BoltzTraP2 26.3.1"}, "notes": ["A carrier's mass is the harmonic mean over directions.", "The distance to the next band is the least at one k-point, among the states within 0.1 eV of the edge.", "The moments are held in their order, which a real crystal may have lost at 300 K. Another order, even of nearly the same energy, can halve or double a heavy mass.", "Values are capped at 50 mₑ. A heavier mass is only rough, and the interpolation's noise can make it far too light.", "These masses can depend strongly on the U, and with the same U two codes differed by a quarter in one of our tests. Real carriers in such a crystal may hop as small polarons, which are left out.", "The remaining notes are on the crystal's structure and ground state.", "In our tests on oxides of divalent Mn or Ni, the gap in r²SCAN with a U was mostly too narrow, by up to 1.8 eV.", "r²SCAN+U can choose the wrong magnetic order, or give one to a crystal that really has none."], "caution": "Some of these results are doubtful; see the notes after them.", "values": {"electron_mass_mₑ": 22, "electron_masses_by_direction_mₑ": {"at 20° from b": 12, "at 16° from [111]": 28, "at 8° from [10−1]": 48}, "electron_density_of_states_mass_mₑ": 7.9, "effective_density_of_conduction_states_at_300_K_per_cm3": 5.5e+20, "distance_to_the_next_conduction_band_of_its_spin_eV": 0.04, "hole_mass_mₑ": 26, "hole_masses_by_direction_mₑ": {"at 4° from the normal to the ac plane": 20, "at 12° from [101]": 21, "at 6° from [10−1]": "over 50"}, "hole_density_of_states_mass_mₑ": 23, "effective_density_of_valence_states_at_300_K_per_cm3": 2.8e+21, "distance_to_the_next_valence_band_of_its_spin_eV": 0.0}, "structure": {"cell": {"a": 5.439, "b": 5.538, "c": 7.182, "alpha": 107.72, "beta": 102.85, "gamma": 104.92}, "sites": [["Ag", "2i", 0.3445, 0.6619, 0.2089], ["Ni", "1a", 0, 0, 0], ["Ni", "1b", 0, 0, 0.5], ["S", "2i", 0.3113, 0.6831, 0.7311], ["O", "2i", 0.1115, 0.6871, 0.8428], ["O", "2i", 0.2445, 0.4072, 0.5788], ["O", "2i", 0.3192, 0.8771, 0.6254], ["O", "2i", 0.4185, 0.2395, 0.1154], ["F", "2i", -0.041, 0.1156, 0.7701]], "relaxed_in": "r²SCAN+U (U = 2.4 eV on Ni)", "starting_structure": "a calculated one from the Open Quantum Materials Database"}, "ground_state": {"method": "r²SCAN+U", "program": "dft", "energy_above_hull_meV_per_atom": 19, "magnetic_order": "antiferromagnetic"}, "notes_on_the_results": {"notes": ["Holes: 19.6 mₑ at 4° from the normal to the ac plane, 21.3 at 12° from [101] and 53 at 6° from [10−1], with a harmonic mean of 25.7. Their density-of-states mass, with all bands and valleys, is 23.3 mₑ. At the edge's own wavevector, the next band of its spin lies 0.03 eV lower. Among the states within 0.1 eV of the edge, that vertical distance falls to zero.", "The magnetic cell is twice as large as the crystal's primitive cell. That folds the bands, so the next band can be the same one, brought from another wavevector."], "on_the_method": {"known_error": "We have no test on magnets or on bands as narrow as its electrons' and holes', whose masses depend strongly on the functional and the U, and whose real carriers often hop as small polarons."}}, "run_times": {"this_property": ["r²SCAN+U single point with band energies, 8 runs (32 atoms, 120 k-points, spin-polarised): from 72 s (bands at 74 k-points) to 2.3 min (bands at 261 k-points) on 16 vCPUs (AMD EPYC), summing to 14 min.", "BoltzTraP2, band interpolation and Boltzmann transport (32 atoms, 26 bands, 598 irreducible k-points): 11 s on 4 vCPUs (AMD EPYC).", "Together these used 3.9 vCPU-hours."]}}